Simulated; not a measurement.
{"formula": "VO(SO4)", "space_group": "P-1", "property": "effective masses", "method": {"name": "r²SCAN+U without spin–orbit coupling or phonons, as the bare bands' conductivity masses, averaged over each edge's carriers at 300 K", "program": "The DFT code and BoltzTraP2 26.3.1"}, "notes": ["A carrier's mass is the harmonic mean over directions.", "The distance to the next band is the least at one k-point, among the states within 0.1 eV of the edge.", "A density-of-states mass is that of one band with both spins which would hold as many carriers.", "The moments are held in their order, which a real crystal may have lost at 300 K. Another order, even of nearly the same energy, can halve or double a heavy mass.", "Values are capped at 50 mₑ. A heavier mass is only rough, and the interpolation's noise can make it far too light.", "These masses can depend strongly on the U, and with the same U two codes differed by a quarter in one of our tests. Real carriers in such a crystal may hop as small polarons, which are left out.", "Coordinates of k are in the reciprocal axes of the conventional cell.", "The remaining notes are on the crystal's structure and ground state.", "r²SCAN+U can choose the wrong magnetic order, or give one to a crystal that really has none.", "A U can give moments to a compound with one d electron that really has none, as it does the metal SrVO₃, and VO₂, whose ions really pair.", "With a U, an order of the d orbitals can distort a crystal far more than it really does."], "caution": "Some of these results are doubtful; see the notes after them.", "structure": {"cell": {"a": 12.054, "b": 12.074, "c": 12.094, "alpha": 64.25, "beta": 68.51, "gamma": 69.09}, "sites": [["V", "2i", 0.0445, 0.2138, 0.3819], ["V", "2i", 0.0512, 0.4662, 0.6328], ["V", "2i", 0.0635, 0.7134, 0.8862], ["V", "2i", 0.0646, 0.972, 0.1197], ["V", "2i", 0.4317, 0.7363, 0.4097], ["V", "2i", 0.4411, 0.2486, 0.9127], ["V", "2i", 0.4433, 0.4895, 0.158], ["V", "2i", 0.4509, 0.0037, 0.6534], ["S", "2i", 0.1488, 0.1547, 0.6412], ["S", "2i", 0.1517, 0.4135, 0.8867], ["S", "2i", 0.1604, 0.9209, 0.3751], ["S", "2i", 0.1615, 0.6555, 0.1369], ["S", "2i", 0.3359, 0.2283, 0.2199], ["S", "2i", 0.3386, 0.4919, 0.4605], ["S", "2i", 0.3465, 0.743, 0.7115], ["S", "2i", 0.353, 0.9813, 0.9576], ["O", "1a", 0, 0, 0], ["O", "1e", 0.5, 0.5, 0], ["O", "1f", 0.5, 0, 0.5], ["O", "1g", 0, 0.5, 0.5], ["O", "2i", 0.0075, 0.148, 0.1006], ["O", "2i", 0.0167, 0.7643, 0.7284], ["O", "2i", 0.0189, 0.6122, 0.6264], ["O", "2i", 0.0756, 0.3712, 0.0188], ["O", "2i", 0.0805, 0.057, 0.738], ["O", "2i", 0.0987, 0.8187, 0.4678], ["O", "2i", 0.1009, 0.4007, 0.8009], ["O", "2i", 0.1037, 0.2678, 0.6757], ["O", "2i", 0.1124, 0.5669, 0.2632], ["O", "2i", 0.1148, 0.0283, 0.4198], ["O", "2i", 0.1219, 0.7842, 0.1382], ["O", "2i", 0.1238, 0.6418, 0.0419], ["O", "2i", 0.1342, 0.1848, 0.5156], ["O", "2i", 0.1417, 0.9574, 0.2498], ["O", "2i", 0.1585, 0.5442, 0.8511], ["O", "2i", 0.201, 0.2579, 0.2609], ["O", "2i", 0.2178, 0.0186, 0.9955], ["O", "2i", 0.2219, 0.7648, 0.7928], ["O", "2i", 0.2301, 0.443, 0.5471], ["O", "2i", 0.2761, 0.3311, 0.8805], ["O", "2i", 0.2788, 0.0986, 0.6413], ["O", "2i", 0.2932, 0.878, 0.3622], ["O", "2i", 0.296, 0.6186, 0.1088], ["O", "2i", 0.325, 0.6149, 0.4678], ["O", "2i", 0.3408, 0.7525, 0.5888], ["O", "2i", 0.3476, 0.5055, 0.3311], ["O", "2i", 0.3731, 0.204, 0.1003], ["O", "2i", 0.3777, 0.3355, 0.2038], ["O", "2i", 0.385, 0.1123, 0.3175], ["O", "2i", 0.3896, 0.9479, 0.8436], ["O", "2i", 0.395, 0.8693, 0.0624], ["O", "2i", 0.4038, 0.086, 0.9307], ["O", "2i", 0.4072, 0.8338, 0.6989], ["O", "2i", 0.4144, 0.6124, 0.7749], ["O", "2i", 0.4491, 0.402, 0.4987], ["O", "2i", 0.4852, 0.3725, 0.8866], ["O", "2i", 0.4898, 0.132, 0.6263], ["O", "2i", 0.4963, 0.7277, 0.2685]], "relaxed_in": "r²SCAN+U (U = 1 eV on V)", "starting_structure": "a calculated one from the Alexandria database"}, "values": {"electron_mass_mₑ": "over 50", "electron_masses_by_direction_mₑ": {"at 20° from [1−1−1]": "over 50", "at 18° from [11−1]": "over 50", "at 19° from [1−11]": "over 50"}, "electron_density_of_states_mass_mₑ": 10, "effective_density_of_conduction_states_at_300_K_per_cm3": 8e+20, "conduction_bottom_at": "zone-boundary point k = (0.5, 0, 0.5)", "distance_to_the_next_conduction_band_of_its_spin_eV": 0.03, "distance_to_the_conduction_bottom_of_the_other_spin_eV": 0.78, "hole_mass_mₑ": "over 50", "hole_masses_by_direction_mₑ": {"at 25° from [1−11]": 28, "at 19° from b": "over 50", "at 26° from [11−1]": "over 50"}, "hole_density_of_states_mass_mₑ": 10, "effective_density_of_valence_states_at_300_K_per_cm3": 8e+20, "valence_top_at": "near k = (0.27, 0.26, 0.55)", "distance_to_the_next_valence_band_of_its_spin_eV": 0.0, "distance_to_the_valence_top_of_the_other_spin_eV": 1.09}, "ground_state": {"method": "r²SCAN+U", "program": "dft", "energy_above_hull_meV_per_atom": 20, "magnetic_order": "ferromagnetic"}, "notes_on_the_results": {"notes": ["The conduction band comes within 0.02 eV of its bottom at a point near k = (0.27, 0.26, 0.55) too.", "Electrons, whose edge lies at the zone-boundary point k = (0.5, 0, 0.5): 120 mₑ at 20° from [1−1−1], 230 at 18° from [11−1] and 1400 at 19° from [1−11], with a harmonic mean of 220. Their band comes within 0.02 eV of that edge at a point near k = (0.27, 0.26, 0.55), where the gap counts as direct. Their density-of-states mass, that of one band with both spins which would hold as many carriers as all their valleys do, is 10.1 mₑ. At the edge's own wavevector, the next band of its spin lies 0.05 eV higher. Among the states within 0.1 eV of the edge, that vertical distance falls to about 0.03 eV. The other spin's edge lies about 0.78 eV higher.", "Holes, whose edge lies at a point near k = (0.27, 0.26, 0.55): 27.6 mₑ at 25° from [1−11], 78 at 19° from b and 100 at 26° from [11−1], with a harmonic mean of 51. Their density-of-states mass, that of one band with both spins which would hold as many carriers as all their valleys do, is 10.1 mₑ. At the edge's own wavevector, the next band of its spin lies 0.04 eV lower. Among the states within 0.1 eV of the edge, that vertical distance falls to zero. The other spin's edge lies about 1.09 eV lower.", "HSE06 puts the conduction bottom at zone-boundary point k = (0.5, 0.5, 0), so the electrons' masses may differ from these.", "HSE06 puts the valence top at zone-boundary point k = (0.5, 0.5, 0), so the holes' masses may differ from these.", "The remaining notes are on the crystal's structure and ground state.", "The crystal's relaxation began in space group Pnma with 28 atoms in the primitive cell, and didn't keep that symmetry.", "The crystal lies 20 meV per atom above another structure of this formula, a measured one (COD 1557985) in space group Pnma."], "on_the_method": {"known_error": "We have no test on magnets or on bands as narrow as its electrons' and holes', whose masses depend strongly on the functional and the U, and whose real carriers often hop as small polarons."}}, "run_times": {"this_property": ["r²SCAN+U single point with band energies, 10 runs (112 atoms, 3×3×3 k-mesh, spin-polarised): from 99 s (bands at 2 k-points) to 12 min (bands at 108 k-points) on 16 vCPUs (AMD EPYC), summing to 73 min.", "BoltzTraP2, band interpolation and Boltzmann transport (112 atoms, 24 bands, 164 irreducible k-points): 3 s on 4 vCPUs (Intel Xeon).", "Together these used 19 vCPU-hours."]}}